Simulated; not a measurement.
{"formula": "La2NiRh4Sb3", "space_group": "P-4m2", "property": "magnetocrystalline anisotropy and orbital moments", "method": {"name": "r²SCAN with spin–orbit coupling, in the projected form, by second variation, summed by tetrahedra", "program": "dft", "known_error": "On 20 ferromagnetic metals in our tests, given their measured structures and orders, it had the measured easy direction for 16 and the anisotropy constant within a factor of two for 10, but another order can reverse its sign. r²SCAN has no unique form for spins that can tilt. On 60 random magnets with small cells, in the DFT code but with smearing, older PAW data and coarser k-meshes, the spin–orbit part in its multicollinear form, which we trust less, differed from the projected form's by a median of 21%, and had the other sign for 6. In the projected form, second variation came within 10% of self-consistent runs for 56 of the 58 of those that had both."}, "notes": ["The anisotropy is for 0 K, and includes the dipolar energy. We haven't tested the orbital moments against measurements.", "An element's sites are numbered as they come in the structure.", "The remaining notes are on the crystal's structure and ground state.", "r²SCAN can give a metal moments that are too large, or that the real one lacks, and can choose the wrong order."], "caution": "The crystal's structure or ground state is in some doubt; see the notes after the results.", "structure": {"cell": {"a": 4.398, "c": 10.65}, "sites": [["La", "2g", 0, 0.5, 0.2376], ["Ni", "1a", 0, 0, 0], ["Rh", "1c", 0.5, 0.5, 0.5], ["Rh", "1d", 0, 0, 0.5], ["Rh", "2g", 0, 0.5, 0.8775], ["Sb", "1b", 0.5, 0.5, 0], ["Sb", "2g", 0, 0.5, 0.6364]], "relaxed_in": "r²SCAN", "starting_structure": "a calculated one from the Alexandria database"}, "values": {"anisotropy_constant_MJ_per_m3": -0.11, "anisotropy_energy_meV_per_magnetic_atom": -0.14, "easy_plane_at_right_angles_to": "c", "direction_is_clear_of_the_k_point_error": false, "orbital_moments_μB": {"spins along c": {"La": -0.005, "Ni": 0.083, "Rh1": 0.009, "Rh2": 0.008, "Rh3": 0.013}, "spins along a": {"La": -0.005, "Ni": 0.096, "Rh1": 0.0, "Rh2": 0.005, "Rh3": 0.012}}}, "ground_state": {"method": "r²SCAN", "program": "dft", "energy_above_hull_meV_per_atom": 12, "magnetic_order": "ferromagnetic", "kind_of_order_is_decided_in_this_method": false}, "notes_on_the_results": {"notes": ["Spin–orbit coupling is added to the collinear state by second variation. In r²SCAN the spin moments within atomic spheres are Ni 0.79, Rh1 −0.08, Rh2 −0.10, Rh3 0.18 μB.", "The spins come out lying in the plane at right angles to c. Along c they cost 0.142 meV per magnetic atom more, so K = −0.110 MJ/m³, to within about 0.059 from the k-points and how they are summed. K is too near its error, so which direction is easier isn't settled.", "In meV per magnetic atom, the energy along a less that along c is made of −0.181 from spin–orbit coupling in second variation with smearing, +0.042 from removing the smearing and −0.003 from the dipolar fields between the atoms (without a sample's shape). Half the change in each element's spin–orbit energy is La −0.012, Ni −0.146, Rh −0.051, Sb +0.026. That splits what two elements cause together equally between them, and would add up to the first part if second order were exact.", "Orbital moments are means over a site's atoms, projected on orthogonalised (Löwdin) atomic orbitals, in second variation, and positive where parallel to the atom's spin.", "The dipolar part is summed over the spin density of the run without spin–orbit coupling. It leaves out each atom's field on itself, taking an atom to be all the points that lie nearest to it. With touching spheres as the atoms, it would be −0.004 meV per magnetic atom, in place of −0.003.", "In its projected form, r²SCAN sees the spin density only along the direction that is being tested, so a tilt of the spins away from that direction has no exchange field.", "The finest k-mesh has 1,728 points. The directions' energies are summed on it by tetrahedra, which have no smearing but converge more slowly with the k-mesh. The density, the spin and orbital moments and the elements' shares have a Gaussian smearing of 0.1 eV. The PAW data and the cutoff, of 528 eV, are the defaults of the DFT code.", "The remaining notes are on the crystal's structure and ground state.", "The magnetic order is undecided, since the lowest states are too close to rank with confidence."]}, "run_times": {"this_property": ["r²SCAN single point (10 atoms, 216 k-points, spin-polarised): 38 s on 4 vCPUs (Intel Xeon).", "NumPy and SciPy, dipolar sum over the spin density: 5 s on 4 vCPUs (Intel Xeon).", "r²SCAN single point with force-theorem magnetic anisotropy, continued from the converged state (10 atoms, 216 k-points, 1,728-point k-mesh for the non-self-consistent bands, spin-polarised): 4.5 min on 4 vCPUs (Intel Xeon).", "Together these used 21 vCPU-minutes."]}}